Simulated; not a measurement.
{"material": "amorphous SiO₂/largely crystalline HfO₂ with an oxide layer of 75% In and 25% La", "family": "dipole layers between amorphous silica and largely crystalline hafnia", "design": {"dopant": "La", "codopant": "In", "share": 75}, "added_cations_1e14_per_cm2": {"In": 5.44, "La": 1.81}, "method": "Learned potentials made this structure. NEP89 quenched the two films, and PET-MAD relaxed them, and then, with every mass set to 25 u, melted the middle of the stack at 5000 K, held it at 3200 K for 4.5 ps, cooled it to 1400 K in 9 ps and then to 100 K, and relaxed it. r²SCAN at 500 eV (PAW, Γ point, dipole correction) then relaxed it for up to 12 steps, towards 0.12 eV/Å. Atoms tagged 0 stayed where the potentials put them, and those tagged 2 moved as one body. The undoped stacks' and crystalline oxides' values were calculated beforehand in the DFT code, with the same PAW files. A threshold shift is the vacuum step of a blank, which is the same stack with a layer of HfO₂, less this stack's.", "check_against_measurements": "This method missed its check: for six elements, differences between mean shifts were 0.32 V off, where 0.25 was allowed and predicting no change gives 0.44. That supports a large change's direction, and not its size. The other quantities are unchecked. No measured shift was compared for In.", "limits": "There is no silicon channel, gate metal or fixed charge, and the layer was put at the interface by hand. The potentials have no explicit long-range electrostatics. PET-MAD's energies favour large dipoles more than r²SCAN's do, so it probably exaggerates differences between layers. The slab's free faces can set its gap. The melt's height is fixed by an assumed volume for each oxide, which the added thickness mostly repeats.", "note": "This is one small glass. Its step scatters from glass to glass by 0.6 to 1.2 V, depending on the layer, so only the mean of many is a prediction. A state's shares are as the DFT code divides it among the atoms, and another division would give other shares.", "zero_of_the_shifts": "The blank only adds HfO₂ to HfO₂, which should shift nothing, yet its vacuum step lies 0.26 ± 0.05 V from that of the stack with no layer, for an unknown cause. So the zero of these shifts is unsure by about that much, and those from the blank were mostly more negative than the measured ones. This layer's mean shift is negative from the blank and positive from the stack with no layer, so the calculation doesn't show which way it moves a threshold.", "threshold_shift_of_all_cells_V": {"mean": -0.252, "standard_error": 0.069, "cells": 127, "mean_from_the_stack_with_no_layer": 0.016}, "r2SCAN": {"vacuum_step_hafnia_less_silica_eV": -0.133, "slab_gap_eV": 3.077, "highest_filled_state_shares": {"O": 0.95, "Si": 0.0, "Hf": 0.05, "La": 0.0, "In": 0.0}, "lowest_empty_state_shares": {"O": 0.56, "Si": 0.04, "Hf": 0.08, "La": 0.02, "In": 0.31}, "threshold_shift_V": -1.262, "largest_force_left_eV_per_angstrom": 0.078, "dopants": {"In": {"effective_coordination_number": 5.18, "oxygen_bond_angstrom": 2.158, "share_of_its_oxygens_on_Si": 0.35, "share_of_its_oxygens_on_Hf": 0.65}, "La": {"effective_coordination_number": 4.22, "oxygen_bond_angstrom": 2.328, "share_of_its_oxygens_on_Si": 0.11, "share_of_its_oxygens_on_Hf": 0.89}}, "Si_O_Si_bridges": 43, "oxygens_on_one_Si": 10, "O_O_bonds": 0}, "structure_from_the_learned_potentials": {"cell_angstrom": [10.5, 10.5, 29.0], "elements": "O O Si O Si O O O O O Si Si O O O O O O O Si O O Si O O O O O Si O O O O Si O Si O Si O O Si O O O Si O O O Si O Si Si Si Si Si O O O O O O O O O Si Si Si Si O Si O Si O O O Hf O O O O O O O Hf Hf O O O O O Hf Hf O O O O O O Hf Hf O O Hf O Hf O O Hf Hf O Hf Hf O O Hf O Hf O O Hf O O O O O O Hf O Hf O O Hf O O O Hf O Hf Hf O O Hf Hf O O La In O In In O In O O In O O O O O In O La O", "tags": "11101100100001111100010011001010101110101001101101000000001100000111111121221212111222211121221111211111122112211222122221212222112211121122211211111111111111111111", "positions_angstrom": [[1.73, 4.738, 12.306], [10.127, 4.719, 9.36], [1.37, 0.675, 9.268], [2.556, 7.418, 8.627], [2.756, 1.274, 14.718], [8.026, 1.103, 13.138], [2.048, 0.667, 7.8], [3.734, 3.728, 5.867], [1.352, 9.613, 9.75], [0.396, 8.59, 7.583], [4.088, 7.032, 8.277], [5.14, 9.681, 6.748], [4.251, 5.845, 7.19], [2.989, 1.638, 13.109], [4.61, 0.582, 11.299], [9.523, 3.162, 12.968], [0.218, 7.246, 9.831], [9.317, 5.752, 11.689], [7.866, 5.01, 7.478], [4.957, 4.532, 6.551], [5.914, 10.472, 7.95], [8.296, 10.465, 9.114], [1.022, 4.642, 8.44], [4.654, 8.32, 7.487], [8.629, 2.016, 10.8], [6.345, 9.234, 10.211], [7.579, 8.41, 7.778], [7.849, 2.363, 8.217], [9.284, 1.702, 12.278], [9.134, 9.117, 5.706], [0.089, 0.79, 12.313], [1.551, 3.405, 7.529], [6.902, 4.439, 9.826], [1.189, 8.236, 8.931], [6.319, 9.683, 12.816], [9.595, 6.091, 10.126], [4.425, 8.386, 11.617], [7.139, 3.821, 8.297], [3.665, 5.952, 11.126], [9.204, 5.132, 5.335], [2.786, 4.599, 11.083], [6.347, 9.361, 5.672], [3.873, 10.435, 6.075], [2.177, 4.699, 9.574], [5.414, 9.663, 11.479], [7.524, 7.031, 5.591], [6.21, 6.246, 11.638], [10.425, 1.406, 9.052], [2.306, 0.413, 6.217], [2.242, 1.406, 10.427], [7.704, 5.474, 5.929], [7.001, 9.549, 8.773], [0.225, 5.644, 5.722], [2.143, 3.384, 5.987], [7.676, 8.526, 6.153], [5.615, 3.677, 7.768], [6.231, 4.824, 5.523], [2.024, 1.841, 5.483], [5.348, 6.679, 9.284], [3.78, 1.771, 15.827], [0.423, 7.21, 5.266], [0.58, 5.734, 7.316], [1.295, 9.807, 5.551], [1.266, 4.502, 5.158], [0.193, 8.676, 5.991], [4.675, 6.83, 12.037], [6.64, 6.058, 10.04], [8.812, 1.473, 9.271], [8.099, 6.683, 9.701], [7.636, 10.097, 13.659], [3.76, 3.27, 11.256], [3.407, 1.684, 11.532], [9.188, 6.892, 22.008], [0.975, 7.918, 13.012], [7.438, 9.645, 23.781], [5.691, 8.356, 23.401], [3.818, 0.643, 20.053], [2.193, 4.372, 21.818], [2.17, 0.614, 17.813], [3.942, 1.962, 23.84], [8.921, 9.106, 13.392], [4.33, 6.58, 13.564], [3.992, 3.233, 19.619], [9.195, 3.113, 23.406], [0.44, 0.528, 22.307], [5.696, 4.364, 21.821], [0.444, 1.962, 23.835], [7.528, 3.056, 19.187], [3.914, 8.41, 16.993], [8.983, 9.472, 18.473], [9.189, 8.357, 23.4], [9.215, 4.214, 19.678], [3.936, 9.646, 23.776], [7.44, 7.204, 23.828], [8.65, 7.483, 16.531], [4.056, 5.722, 20.194], [1.752, 7.156, 15.812], [8.986, 5.313, 18.021], [7.44, 5.773, 22.301], [8.893, 5.405, 15.978], [7.525, 5.44, 20.266], [2.171, 3.486, 17.801], [5.801, 4.328, 19.46], [0.411, 0.28, 20.201], [2.448, 4.576, 19.629], [3.937, 7.206, 23.827], [3.94, 4.402, 23.773], [2.171, 9.89, 19.633], [9.132, 0.761, 19.368], [0.436, 9.648, 23.772], [3.939, 5.775, 22.301], [1.686, 5.213, 16.542], [7.362, 0.406, 20.219], [7.444, 1.96, 23.842], [3.941, 0.528, 22.313], [0.442, 4.403, 23.769], [2.11, 8.984, 16.564], [5.694, 9.615, 21.823], [2.191, 6.895, 22.003], [5.695, 3.11, 23.408], [2.193, 1.642, 22.019], [10.461, 5.65, 14.562], [5.69, 6.889, 22.011], [1.394, 8.621, 18.36], [2.188, 9.618, 21.818], [9.193, 4.367, 21.818], [2.193, 3.114, 23.404], [5.693, 1.639, 22.026], [4.39, 7.238, 18.514], [6.162, 8.471, 18.72], [9.191, 1.643, 22.022], [7.442, 0.525, 22.314], [0.008, 4.032, 16.353], [0.5, 5.244, 20.098], [5.416, 3.391, 17.574], [2.189, 8.358, 23.397], [1.235, 1.921, 15.015], [5.55, 10.088, 19.627], [0.439, 5.777, 22.296], [7.445, 4.401, 23.776], [9.184, 9.618, 21.821], [8.857, 9.484, 16.475], [3.952, 1.988, 17.909], [0.441, 7.207, 23.823], [5.919, 5.93, 18.291], [7.461, 4.359, 13.106], [2.279, 6.492, 13.816], [0.141, 9.683, 15.734], [0.602, 9.851, 13.658], [0.792, 3.715, 13.945], [5.618, 0.817, 18.023], [0.595, 2.116, 17.161], [2.521, 4.618, 14.915], [10.199, 2.559, 19.102], [9.554, 7.093, 13.246], [2.502, 10.15, 14.72], [7.715, 3.812, 15.533], [8.948, 1.186, 17.24], [7.93, 6.105, 14.195], [2.711, 5.96, 18.12], [7.177, 2.434, 17.105], [3.851, 8.658, 19.818], [8.072, 7.307, 18.929], [7.417, 10.163, 15.249]]}, "structure_after_r2SCAN": {"cell_angstrom": [10.5, 10.5, 29.0], "elements": "O O Si O Si O O O O O Si Si O O O O O O O Si O O Si O O O O O Si O O O O Si O Si O Si O O Si O O O Si O O O Si O Si Si Si Si Si O O O O O O O O O Si Si Si Si O Si O Si O O O Hf O O O O O O O Hf Hf O O O O O Hf Hf O O O O O O Hf Hf O O Hf O Hf O O Hf Hf O Hf Hf O O Hf O Hf O O Hf O O O O O O Hf O Hf O O Hf O O O Hf O Hf Hf O O Hf Hf O O La In O In In O In O O In O O O O O In O La O", "tags": "11101100100001111100010011001010101110101001101101000000001100000111111121221212111222211121221111211111122112211222122221212222112211121122211211111111111111111111", "positions_angstrom": [[1.741, 4.639, 12.198], [10.138, 4.698, 9.353], [1.354, 0.67, 9.254], [2.556, 7.418, 8.627], [2.845, 1.179, 14.547], [7.999, 1.066, 13.041], [2.048, 0.667, 7.8], [3.734, 3.728, 5.867], [1.348, 9.615, 9.748], [0.396, 8.59, 7.583], [4.088, 7.032, 8.277], [5.14, 9.681, 6.748], [4.251, 5.845, 7.19], [3.097, 1.631, 12.973], [4.653, 0.571, 11.147], [9.532, 3.094, 12.904], [0.221, 7.235, 9.802], [9.335, 5.732, 11.654], [7.866, 5.01, 7.478], [4.957, 4.532, 6.551], [5.914, 10.472, 7.95], [8.3, 10.462, 9.091], [1.022, 4.642, 8.44], [4.654, 8.32, 7.487], [8.599, 2.021, 10.752], [6.384, 9.195, 10.21], [7.579, 8.41, 7.778], [7.849, 2.363, 8.217], [9.274, 1.654, 12.205], [9.134, 9.117, 5.706], [0.046, 0.701, 12.161], [1.551, 3.405, 7.529], [6.905, 4.438, 9.822], [1.189, 8.236, 8.931], [6.26, 9.681, 12.8], [9.604, 6.08, 10.112], [4.402, 8.383, 11.536], [7.139, 3.821, 8.297], [3.686, 5.93, 11.098], [9.204, 5.132, 5.335], [2.826, 4.571, 11.01], [6.347, 9.361, 5.672], [3.873, 10.435, 6.075], [2.218, 4.731, 9.513], [5.407, 9.646, 11.433], [7.524, 7.031, 5.591], [6.212, 6.272, 11.62], [10.418, 1.403, 9.023], [2.306, 0.413, 6.217], [2.244, 1.431, 10.368], [7.704, 5.474, 5.929], [7.001, 9.549, 8.773], [0.225, 5.644, 5.722], [2.143, 3.384, 5.987], [7.676, 8.526, 6.153], [5.615, 3.677, 7.768], [6.231, 4.824, 5.523], [2.024, 1.841, 5.483], [5.366, 6.674, 9.259], [3.876, 1.682, 15.638], [0.423, 7.21, 5.266], [0.58, 5.734, 7.316], [1.295, 9.807, 5.551], [1.266, 4.502, 5.158], [0.193, 8.676, 5.991], [4.676, 6.84, 12.006], [6.654, 6.061, 10.034], [8.808, 1.469, 9.244], [8.11, 6.674, 9.672], [7.585, 10.095, 13.635], [3.833, 3.26, 11.117], [3.467, 1.683, 11.402], [9.353, 6.802, 21.733], [0.916, 7.861, 12.857], [7.604, 9.555, 23.506], [5.856, 8.266, 23.127], [3.969, 0.565, 19.729], [2.358, 4.282, 21.543], [2.288, 0.476, 17.564], [4.108, 1.872, 23.565], [8.859, 9.07, 13.446], [4.289, 6.616, 13.52], [4.107, 3.157, 19.408], [9.36, 3.024, 23.131], [0.605, 0.438, 22.032], [5.862, 4.274, 21.546], [0.609, 1.872, 23.56], [7.651, 3.006, 18.88], [4.065, 8.335, 16.698], [9.211, 9.316, 18.22], [9.354, 8.267, 23.125], [9.357, 4.091, 19.44], [4.101, 9.556, 23.501], [7.605, 7.115, 23.553], [8.729, 7.383, 16.263], [4.228, 5.658, 19.911], [1.821, 7.087, 15.63], [9.231, 5.247, 17.8], [7.605, 5.683, 22.027], [8.935, 5.244, 15.807], [7.678, 5.339, 19.992], [2.231, 3.391, 17.601], [5.932, 4.258, 19.18], [0.6, 0.167, 19.943], [2.596, 4.516, 19.375], [4.103, 7.117, 23.553], [4.105, 4.312, 23.498], [2.339, 9.768, 19.389], [9.313, 0.596, 19.138], [0.601, 9.558, 23.497], [4.104, 5.686, 22.027], [1.712, 5.145, 16.359], [7.519, 0.303, 19.935], [7.61, 1.87, 23.568], [4.106, 0.438, 22.039], [0.607, 4.313, 23.494], [2.246, 8.897, 16.349], [5.859, 9.525, 21.548], [2.356, 6.805, 21.729], [5.86, 3.021, 23.133], [2.358, 1.553, 21.744], [10.5, 5.612, 14.462], [5.855, 6.799, 21.736], [1.592, 8.463, 18.153], [2.353, 9.528, 21.543], [9.358, 4.278, 21.543], [2.358, 3.024, 23.129], [5.859, 1.549, 21.751], [4.556, 7.158, 18.206], [6.336, 8.401, 18.402], [9.356, 1.553, 21.747], [7.607, 0.436, 22.04], [0.065, 3.834, 16.072], [0.647, 5.153, 19.829], [5.494, 3.283, 17.355], [2.354, 8.269, 23.122], [1.308, 1.767, 14.819], [5.709, 9.974, 19.361], [0.605, 5.688, 22.021], [7.61, 4.311, 23.501], [9.35, 9.528, 21.546], [8.944, 9.378, 16.247], [4.043, 1.894, 17.751], [0.606, 7.117, 23.549], [6.091, 5.847, 17.992], [7.345, 4.173, 13.074], [2.229, 6.429, 13.647], [0.248, 9.59, 15.558], [0.666, 9.801, 13.506], [0.805, 3.616, 13.858], [5.744, 0.728, 17.761], [0.692, 1.973, 16.952], [2.562, 4.544, 14.759], [10.313, 2.426, 18.885], [9.494, 7.055, 13.226], [2.612, 10.054, 14.479], [7.76, 3.636, 15.378], [9.089, 1.034, 17.044], [7.905, 5.934, 14.085], [2.9, 5.849, 17.822], [7.222, 2.181, 16.897], [4.058, 8.569, 19.544], [8.226, 7.208, 18.694], [7.39, 10.238, 15.223]]}, "run_times": ["melt and quench of 2 cells with the learned potential PET-MAD, 64 runs (164 atoms): 2,007 to 5,425 s each on 4 vCPUs (AMD EPYC, Intel Xeon).", "r²SCAN relaxation, 127 runs (164 atoms): 134 to 1,088 s each on 16 vCPUs (AMD EPYC, Intel Xeon).", "HSE06 single point, 4 runs (164 atoms): 428 to 749 s each on 16 vCPUs (AMD EPYC)."]}